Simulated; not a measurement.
{"formula": "Sr5Ge2P6", "space_group": "Pbam", "property": "relaxed structure and formation energy", "method": {"name": "r²SCAN+rVV10", "program": "dft"}, "notes": ["A learned potential took the relaxation's first steps, and DFT finished it. No distortion of lower symmetry was looked for, except any that an order of spins or orbitals brings, so the crystal may be unstable against one.", "The hull is built from a list of measured and predicted phases of these elements, in the same method. Most of those were relaxed by a learned potential and then loosely by DFT, which in a few left the potential's cell as it was.", "A label such as Sr1 counts that element's sites, in the structure's order.", "Our list of phases has no other structure of this formula, so none was compared."], "caution": "Some of these results are doubtful; see the notes after them.", "values": {"formation_energy_eV_per_atom": -1.009, "energy_above_hull_meV_per_atom": 48, "cohesive_energy_eV_per_atom": 4.02, "band_gap_eV": 0.27, "gap_is_direct": false, "least_direct_gap_eV": 0.3, "density_g_per_cm3": 3.88, "volume_Å3_per_atom": 25.29, "magnetic_order": "none", "dimensions_of_bonding": 3, "is_polar": false, "nearest_neighbours_Å": {"Ge–P": 2.33, "Sr–P": 2.98}, "neighbours": {"Sr1": "6 P (2 at 3.05 and 4 at 3.06 Å) [SrP₆ octahedron, angles 82 to 98°]", "Sr2": "6 P at 2.98 to 3.23 Å [SrP₆ octahedron, angles 80 to 98°]", "Sr3": "7 P at 3.12 to 3.33 Å", "Ge": "4 P (1 at 2.33, 1 at 2.36 and 2 at 2.50 Å) [GeP₄ tetrahedron, angles 104 to 112°]", "P1": "2 Ge at 2.50 Å (107° apart) and 4 Sr at 3.04 to 3.33 Å", "P2 and P3": "1 Ge at 2.33 to 2.36 Å and 6 Sr at 2.98 to 3.27 Å"}, "shortest_distances_of_other_pairs_Å": {"Sr–Ge": 3.55, "Sr–Sr": 3.56}, "lowest_mixture_of_other_formulas": [{"formula": "Sr3Ge2P4", "space_group": "P2_1/c", "share_of_atoms": 0.519, "formation_energy_eV_per_atom": -0.96, "structure_is_from": "the Materials Project"}, {"formula": "Sr4GeP4", "space_group": "P-43n", "share_of_atoms": 0.346, "formation_energy_eV_per_atom": -1.164, "structure_is_from": "the Materials Project"}, {"formula": "Sr3P4", "space_group": "Fdd2", "share_of_atoms": 0.135, "formation_energy_eV_per_atom": -1.16, "structure_is_from": "the Materials Project"}], "energy_above_that_mixture_meV_per_atom": 48}, "structure": {"cell": {"a": 12.019, "b": 13.649, "c": 4.008}, "sites": [["Sr", "2a", 0, 0, 0], ["Sr", "4g", 0.1203, 0.2383, 0], ["Sr", "4g", 0.1252, 0.571, 0], ["Ge", "4h", 0.2194, 0.9002, 0.5], ["P", "4g", 0.1417, 0.8148, 0], ["P", "4h", 0.0867, 0.397, 0.5], ["P", "4h", 0.1754, 0.0689, 0.5]], "relaxed_in": "r²SCAN+rVV10", "before_relaxation": {"source": "a guess, made by putting other elements into another crystal's structure, and relaxing or resizing it with learned potentials", "space_group": "Pbam", "cell": {"a": 12.094, "b": 13.704, "c": 4.033}, "sites": [["Sr", "2a", 0, 0, 0], ["Sr", "4g", 0.1193, 0.2376, 0], ["Sr", "4g", 0.1254, 0.5709, 0], ["Ge", "4h", 0.2195, 0.8995, 0.5], ["P", "4g", 0.144, 0.8161, 0], ["P", "4h", 0.0883, 0.396, 0.5], ["P", "4h", 0.1753, 0.0672, 0.5]]}}, "notes_on_the_results": {"notes": ["With a gap as narrow as this crystal's, r²SCAN+rVV10 can put the wrong valley lowest, as it does in Ge.", "Through its 6 P, Sr1 shares faces with 2 Sr, edges with 4 Sr and 4 Ge, and corners with 12 Sr (Sr–P–Sr 120 to 162°). Through its 6 P, Sr2 shares faces with 3 Sr, edges with 3 Sr and 2 Ge, and corners with 11 Sr (Sr–P–Sr 120 to 164°) and 4 Ge. Through its 7 P, Sr3 shares faces with 5 Sr, edges with 4 Sr and 2 Ge, and corners with 9 Sr and 4 Ge. Through its 4 P, Ge shares edges with 6 Sr, and corners with 8 Sr and 2 Ge (Ge–P–Ge 107°).", "The formation energy is relative to fcc Sr (ferromagnetic in r²SCAN+rVV10, unlike the real metal; the moments lower that metal by about 8 meV per Sr atom), diamond Ge and black P (measured enthalpies usually start from red P or else from white P, which lies higher).", "The relaxed crystal is itself among the listed phases, one built by analogy with a form of Sr₅Sn₂P₆.", "No moments survive from a start with parallel spins.", "The band gap is indirect, from a point near k = (0.08, 0.42, 0) to Γ. At their nearest, the two edges' k-points lie 0.20 Å⁻¹ apart. The least direct gap lies at Γ. Here k is in the reciprocal axes of the conventional cell.", "In r²SCAN+rVV10, a gap as narrow as this crystal's is often half the real one, or less."], "on_the_method": {"known_error": "On compounds with a large volume per atom in our tests, it missed measured formation enthalpies by 0.06 eV per atom and volumes by 1.7% on average. Its competing phases and elements may have used any of our builds. Put on one zero, their energies agreed within 0.13 meV per atom in nine of ten, but about one magnetic run in fifty ended in another state."}}, "run_times": {"relaxation_and_ground_state": ["The learned potential PET-MAD, first guess at the structure, which DFT may not use (26 atoms): 13 s on 4 vCPUs (AMD EPYC).", "r²SCAN+rVV10 single point, 3 runs (26 atoms): from 12 s (20 k-points, spin-polarised, light settings) to 15 s (20 k-points, spin-polarised) on 16 vCPUs (AMD EPYC), summing to 41 s.", "r²SCAN+rVV10 single point (26 atoms, 20 k-points, light settings): 15 s on 4 vCPUs (AMD EPYC).", "r²SCAN+rVV10 relaxation (26 atoms, 32 k-points, 6 steps): 21 s on 16 vCPUs (AMD EPYC).", "r²SCAN+rVV10 single point with band energies, 3 runs (26 atoms, 40 k-points): from 13 s (bands at 10 k-points) to 35 s (bands at 75 k-points) on 16 vCPUs (AMD EPYC), summing to 63 s.", "Together these used 35 vCPU-minutes."]}}